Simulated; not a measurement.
{"formula": "ZrB2", "space_group": "P6/mmm", "property": "relaxed structure and ground state", "method": {"name": "r²SCANh", "program": "dft", "in_general": "The crystal is relaxed with density functional theory in a plane-wave PAW code, using r²SCANh, a hybrid of r²SCAN with a tenth of exact exchange, with spin. DFT starts from a learned potential's guess (PET-MAD or PET-OMat) where that lies near the starting structure, and from the starting structure too where the guess goes far. A few collinear magnetic orders are tried wherever a moment survives, and the relaxation keeps the starting symmetry unless such an order lowers it. All this is at 0 K, for perfectly ordered crystals, without zero-point energy, spin–orbit coupling, a Hubbard U or long-range dispersion forces. Here r²SCAN relaxes each crystal first and searches its magnetic orders. r²SCANh then relaxes it again on a coarser k-mesh, and its energy is corrected to the usual mesh by the change that r²SCAN shows between the two. That leaves an error of about 2 meV per atom in an insulator, and up to 20 in a metal. Where both functionals give a crystal no moments and a gap of over 0.15 eV, and r²SCAN shows that the coarser mesh displaces its structure, that is corrected in the same way."}, "notes": ["r²SCANh began from r²SCAN's result, and ran on a coarser k-mesh. Its energy is corrected to the usual mesh by the change that r²SCAN shows between the two, which in a metal leaves it uncertain by 5 to 20 meV per atom."], "values": {"volume_Å3_per_atom": 10.24, "density_g_per_cm3": 6.1, "formation_energy_eV_per_atom": -1.094, "band_gap_eV": 0.0, "magnetic_order": "none"}, "structure": {"cell": {"a": 3.164, "c": 3.543}, "sites": [["Zr", "1a", 0, 0, 0], ["B", "2d", "1/3", "2/3", 0.5]], "relaxed_in": "r²SCANh", "starting_structure": "a measured one from the Crystallography Open Database", "before_relaxation": {"space_group": "P6/mmm", "cell": {"a": 3.165, "c": 3.52}, "sites": [["Zr", "1a", 0, 0, 0], ["B", "2d", "1/3", "2/3", 0.5]]}}, "measured": ["Measured at an unlisted temperature: a = 3.165 Å and c = 3.520 Å (Inorganic Materials (USSR) 8, 669, 1972; COD 1510856). The relaxed volume is 0.6% larger."], "notes_on_the_results": {"notes": ["Relaxed ZrB₂: space group P6/mmm, 3 atoms in the primitive cell, 10.24 Å³ per atom, 6.10 g/cm³", "Neighbours: Zr has 12 B at 2.54 Å and 8 Zr (6 at 3.16 and 2 at 3.54 Å). B has 3 B at 1.83 Å and 6 Zr at 2.54 Å.", "Formation energy: −1.094 eV per atom, from ω-Zr (space group P6/mmm; r²SCANh puts this form 13 meV per atom lower than hcp Zr) and α-rhombohedral B (space group R-3m).", "Magnetism: no moments. No lower state with moments came from a search in r²SCAN.", "r²SCAN had relaxed the crystal to 10.28 Å³ per atom.", "Band gap (r²SCANh): none, so it is a metal."]}, "run_times": {"this_calculation": ["r²SCAN single point, 6 runs (3 atoms): from 4 s (7×7×7 k-mesh, spin-polarised) to 10 s (8,379 k-points) on 4 vCPUs (Intel Xeon), summing to 35 s.", "r²SCAN relaxation, 2 runs (3 atoms): 6 s (1,584 k-points, 5 steps) and 16 s (8,379 k-points, 6 steps) on 4 vCPUs (Intel Xeon).", "r²SCANh relaxation (3 atoms, 900 k-points, 5 steps): 77 s on 16 vCPUs (AMD EPYC).", "Together these used 24 vCPU-minutes."]}}